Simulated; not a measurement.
{"formula": "Ti3O3N2", "space_group": "Cm", "property": "point defect", "of": {"defect": "S on N's site", "site": ["N", "2a", 0.8192, 0, 0.0599]}, "method": {"name": "DD-RSH-CAM supercell at one k-point, with the atoms held where r²SCAN left them after a search in PBEsol, and corrected for its size", "program": "Our DFT code for the hybrid's energies, with VASP 6.6.1 for the search and the defect's orbitals, our DFT code for the band gap and the permittivities, and pydefect 0.10.1 for the correction", "known_error": "Seventeen donors' levels were 0.19 eV from measured ones on average, but the six deeper than 0.1 eV were 0.4 off and the worst 1.7. Those checks against measurement, and any on this hybrid's levels in the notes, took its energies from VASP, and weren't repeated with our DFT code's, which are used here."}, "notes": ["Only the nearest neighbours are listed, so longer bonds may be left out.", "The remaining notes are on the crystal's structure and ground state.", "The gap in r²SCAN is typically 20 to 30% too narrow, by our tests."], "caution": "Some of these results are doubtful; see the notes after them.", "values": {"host_band_gap_eV": 3.47, "stable_charges": [1, 0], "further_charges_may_be_stable": true, "transition_levels": [{"charges": "+1/0", "above_valence_band_eV": 3.33, "below_conduction_band_eV": 0.14}]}, "structure": {"cell": {"a": 9.812, "b": 3.777, "c": 9.899, "beta": 90.57}, "sites": [["Ti", "2a", 0, 0, 0], ["Ti", "2a", 0.0079, 0, 0.3932], ["Ti", "2a", 0.0652, 0, 0.6951], ["Ti", "2a", 0.675, 0, 0.1936], ["Ti", "2a", 0.7204, 0, 0.4966], ["Ti", "2a", 0.73, 0, 0.8882], ["O", "2a", 0.1121, 0, 0.1842], ["O", "2a", 0.5503, 0, 0.0184], ["O", "2a", 0.6155, 0, 0.6898], ["O", "2a", 0.8186, 0, 0.3256], ["O", "2a", 0.909, 0, 0.8215], ["O", "2a", 0.9099, 0, 0.559], ["N", "2a", 0.1694, 0, 0.8663], ["N", "2a", 0.1708, 0, 0.5209], ["N", "2a", 0.5591, 0, 0.3649], ["N", "2a", 0.8192, 0, 0.0599]], "relaxed_in": "r²SCAN", "starting_structure": "a calculated one from the Alexandria database"}, "ground_state": {"method": "r²SCAN", "program": "our DFT code", "energy_above_hull_meV_per_atom": 36, "magnetic_order": "none"}, "notes_on_the_results": {"notes": ["Charges from +1 to −1 were calculated, in a supercell of 80 atoms whose images lie 9.8 Å apart. There, at one mean-value k-point, away from Γ, VASP relaxed twelve defect structures with PBEsol, and then, with r²SCAN, the best at each charge that the defect held. A relaxation stops, often at its first step in the second functional, once it is predicted to gain under 4 meV more in the first or 8 meV in the second, and that gain is counted. One that runs out of steps may have up to 50 meV left. The size correction (after Kumagai and Oba) uses a static permittivity of 26 to 57 by axis. Of three sites it is on the one that is lowest at a charge of +1, by 0.23 and 0.63 eV in PBEsol. Its other charges were started only there, and on another site its levels may differ. Of the four sites that N has, only three were calculated.", "VASP then ran DD-RSH-CAM on two of the defect's structures and on the perfect cell, with the atoms held. Those are the states that were stable in r²SCAN or might become so, and the hybrid hasn't tested any other charge. The valence-band top is the perfect cell's highest level, moved by r²SCAN's step from its k-point to the true top, and the gap of 3.5 eV is DD-RSH-CAM's by our DFT code. DD-RSH-CAM's share of exact exchange falls from 100% at short range to 13% at long range, which is the inverse of the crystal's electronic permittivity, and is half way between at 0.3 Å. Where a band edge is made of d levels whose shell isn't full, DD-RSH-CAM's gap can be far too wide: by 1 to 3 eV in the monoxides from MnO to NiO (Liu et al., 2020, J. Phys.: Condens. Matter 32, 015502). In our tests it is 0.7 eV too wide in TiO₂, whose shell is empty, and in LiCoO₂, whose cobalt has no moment, it is 6.5 eV where HSE06 gives 4.2. Our DFT code then ran each of VASP's DD-RSH-CAM supercells again, with its own PAW files, starting from VASP's spins, and sought no other spin. The hybrid's energies and forces, the potentials for its size corrections and the perfect cell's levels are all our DFT code's. VASP's runs give only the shapes and heights of the defect's orbitals, which decide whether a state counts, and the atoms' shares of the spin.", "As the Fermi level rises through the gap, the defect's charge goes from +1 to 0. (+1/0) lies 3.33 eV above the valence-band top and 0.14 eV below the conduction-band bottom. No negative state was found to be stable in the gap.", "Counting from the valence-band top, the study from r²SCAN's energies, in HSE06's gap of 3.0 eV, has (+1/0) shallow, about 0.013 eV from the conduction-band bottom by a hydrogen-like model. That study's figures are by VASP.", "At a charge of +1, it has 3 Ti at 2.28 to 2.33 Å and 2 O at 2.65 to 2.71 Å, where N had 3 Ti at 1.88 to 1.95 Å and 1 O at 2.63 Å, and lies 0.7 Å off the site. At a charge of 0, with one unpaired electron and 68% of the atoms' spin on one Ti, it has 3 Ti at 2.28 to 2.34 Å and 2 O at 2.63 to 2.71 Å, where N had 3 Ti at 1.88 to 1.95 Å and 1 O at 2.63 Å, and lies 0.7 Å off the site.", "At a charge of 0, DD-RSH-CAM leaves a force of 1.7 eV/Å, net of any in the perfect cell, on an atom, so that state might gain up to some tenths of an eV by relaxing.", "At a charge of −1 the extra electrons spread widely from each of the search's usual starting structures that settled in PBEsol, whose conduction band lies too low. So four distorted starting structures were relaxed again at a k-point where that band lies 0.06 eV higher. None gave a settled structure with those electrons localised in the gap. A DX centre isn't ruled out.", "The remaining notes are on the crystal's structure and ground state.", "Another structure of this formula, one from the Materials Project in space group Cm too but with its atoms arranged differently, lies 26 meV per atom below the crystal."]}, "run_times": {"this_property": ["Our DFT code, r²SCAN DFPT permittivity and Born charges with their ground state (16 atoms, 80 k-points, further k-points of its own for the field's response): 43 s on 16 vCPUs (Intel Xeon).", "Our DFT code, RPA@r²SCAN dielectric matrix at one q-point with its ground state (16 atoms, 4 k-points, 765 empty bands, 150 eV screening cutoff): 10 s on 16 vCPUs (AMD EPYC).", "Our DFT code, DD-RSH-CAM single point (16 atoms, 60 k-points): 2.0 min on 16 vCPUs (Intel Xeon).", "Our DFT code, DD-RSH-CAM's screened stand-in single point with band energies (16 atoms, 60 k-points, bands at 4 k-points): 2.7 min on 16 vCPUs (Intel Xeon).", "Our DFT code, r²SCAN single point (16 atoms, 48 k-points): 12 s on 4 vCPUs (AMD EPYC).", "Our DFT code, HSE06 single point with band energies (16 atoms, 60 k-points, bands at 4 k-points): 2.1 min on 16 vCPUs (AMD EPYC).", "Our DFT code, r²SCAN single point with band energies (16 atoms, 108 k-points, bands at 4 k-points): 21 s on 4 vCPUs (AMD EPYC).", "Our DFT code, r²SCAN DFPT Γ-point phonons, permittivity and Born charges with their ground state (16 atoms, 80 k-points, further k-points of its own for the field's response): 61 s on 16 vCPUs (AMD EPYC).", "pydefect, finite-size charge corrections, 18 runs: 2 to 3 s each on 4 vCPUs, summing to 41 s.", "Our DFT code, DD-RSH-CAM single point of a supercell, 3 runs (80 atoms, 1 k-point): from 2.3 min to 32 min (spin-polarised) on 4 vCPUs (Intel Xeon), summing to 39 min.", "Its runs, timed or not, include those on the perfect crystal, and the semilocal search for the defect's structures."]}}